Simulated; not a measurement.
{"formula": "NiRuF5", "space_group": "C2/c", "property": "surface energy and band edges", "of": {"face": "(1 1 1)", "termination": "F, with F at 0.48 Å, F at 0.77 Å and Ni at 1.08 Å beneath it as cut"}, "method": {"name": "r²SCAN+U (U = 2.4 eV on Ni) on a slab", "program": "dft"}, "notes": ["The cut breaks 3.7 Ni–F (1.96 Å) and 3.7 Ru–F (2.08 Å) bonds per nm², for the two new faces together.", "With a U, the d or f electrons at a face may have several states, and no other was sought.", "The slab is bare and stoichiometric. A learned potential (PET-OMat) chose its cut and starting positions, from which r²SCAN+U relaxed it, with its middle held.", "The remaining notes are on the crystal's structure and ground state.", "r²SCAN+U can choose the wrong magnetic order, or give one to a crystal that really has none."], "caution": "Some of these results are doubtful; see the notes after them.", "values": {"surface_energy_J_per_m2": null, "ionisation_energy_eV": null, "electron_affinity_eV": null}, "structure": {"cell": {"a": 7.83, "b": 6.932, "c": 7.922, "beta": 116.93}, "sites": [["Ni", "4e", 0, 0.0954, 0.25], ["Ru", "4c", 0.25, 0.25, 0], ["F", "4e", 0, 0.7916, 0.25], ["F", "8f", 0.1097, 0.2862, 0.15], ["F", "8f", 0.2105, 0.0317, 0.4992]], "relaxed_in": "r²SCAN+U (U = 2.4 eV on Ni)", "starting_structure": "a calculated one from the Alexandria database", "slab": {"atoms": 168, "thickness_A": 21.2, "surface_cell": {"a": 10.46, "b": 10.53, "gamma": 100.4}}}, "ground_state": {"method": "r²SCAN+U", "program": "dft", "energy_above_hull_meV_per_atom": 172, "magnetic_order": "antiferromagnetic", "kind_of_order_is_decided_in_this_method": false}, "notes_on_the_results": {"notes": ["More than 3.5 Å below the face, neighbouring atoms move 0.8 Å against each other as the slab relaxes, so it may no longer be a piece of this crystal. So its figures are unreliable, and none is given as a value.", "The remaining notes are on the crystal's structure and ground state.", "The magnetic order is undecided, since the lowest states are too close to rank with confidence.", "The crystal has moments on Ru, which has no U, and in our tests on such compounds the gap in r²SCAN+U was typically a third of HSE06's.", "The ground state leaves out spin–orbit coupling, which is strong on Ru, and can change or remove the moments, and with them the order and any gap."], "on_the_method": {"known_error": "None applies, since it gives no value."}}, "run_times": {"this_property": ["The learned potential PET-OMat, first guess at the structure, which DFT may not use (28 atoms): 7 s on 4 vCPUs (AMD EPYC).", "The learned potential PET-OMat, screening and relaxations of candidate slabs, 5 runs: from 9 s (at most 96 atoms) to 9.8 min (at most 96 atoms, 8 faces) on 16 vCPUs, summing to 25 min.", "r²SCAN+U relaxation in a fixed cell, 7 runs (spin-polarised, cell with vacuum): from 6.6 min (84 atoms, 9 k-points, 10 steps) to 54 min (168 atoms, 9 k-points, 10 steps) on 16 vCPUs (Intel Xeon), summing to 2.2 h.", "r²SCAN+U relaxation in a fixed cell, 2 runs (spin-polarised, cell with vacuum): 36 min (168 atoms, 16 k-points, 10 steps) and 38 min (140 atoms, 20 k-points, 8 steps) on 32 vCPUs (Intel Xeon).", "r²SCAN+U single point, 9 runs (spin-polarised): from 57 s (28 atoms, 84 k-points) to 24 min (84 atoms, 42 k-points, cell with vacuum) on 16 vCPUs (Intel Xeon), summing to 89 min.", "r²SCAN+U single point, 2 runs (spin-polarised, cell with vacuum): 28 min (168 atoms, 36 k-points) and 64 min (140 atoms, 42 k-points) on 32 vCPUs (Intel Xeon).", "r²SCAN+U single point with band energies, 3 runs (spin-polarised): from 14 s (28 atoms, 3×3×3 k-mesh, bands at 1 k-point) to 20 min (168 atoms, 9 k-points, bands at 14 k-points, cell with vacuum) on 16 vCPUs (Intel Xeon), summing to 21 min.", "r²SCAN+U single point with band energies, 2 runs (spin-polarised, cell with vacuum): 40 min (168 atoms, 36 k-points, bands at 14 k-points) and 41 min (140 atoms, 42 k-points, bands at 17 k-points) on 32 vCPUs (Intel Xeon).", "HSE06 single point with band energies (28 atoms, 3×3×3 k-mesh, bands at 2 k-points, spin-polarised): 3.0 min on 16 vCPUs (Intel Xeon).", "Together these used 203 vCPU-hours.", "These runs were for 4 cuts of its faces together."]}}